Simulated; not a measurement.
{"formula": "BaY2O4", "space_group": "Fd-3m", "property": "surface energy and band edges", "of": {"face": "(1 0 0)", "terminations": ["half a plane of Ba, with 2 O at 1.04 Å beneath it as cut", "half a plane of Ba, with 2 O at 1.04 Å beneath it as cut"]}, "method": {"name": "r²SCAN on a slab, with HSE06 for the band edges that are marked so", "program": "dft", "known_error": "In our tests on ten faces, ionisation energies were on average 0.4 eV off in HSE06 and 0.8 in r²SCAN, and up to 1.1 and 1.7 too low (MgO), and seven faces' affinities 0.3 and 0.4 eV off on average, and up to 0.9 and 1.2; the surface energy is untested."}, "notes": ["The band edges are the crystal's own, and leave out the face's states in the gap, which either side may hold.", "The cut leaves half of one plane on each side, and a face that ends in a whole plane can have very different values.", "The cut breaks 8.1 Y–O (2.30 Å) and 4.0 Ba–O (2.51 Å) bonds per nm², for the two new faces together.", "The slab's two sides end in the same planes, but their atoms may lie differently, so its energy and stress are their means, and any pair of numbers has one for each.", "The slab is bare and stoichiometric. A learned potential (PET-OMat) chose its cut and starting positions, from which r²SCAN relaxed it, with its middle held. A reconstruction may have been missed.", "The remaining notes are on the crystal's structure and ground state.", "The gap in r²SCAN is typically 20 to 30% too narrow, by our tests."], "caution": "Some of these results are doubtful; see the notes after them.", "values": {"mean_surface_energy_J_per_m2": 1.03, "ionisation_energy_eV": [4.49, 4.09], "electron_affinity_eV": [0.6, 0.19], "ionisation_energy_hse06_eV": [5.14, 4.7], "electron_affinity_hse06_eV": [0.32, -0.11], "filled_surface_states_above_valence_top_eV": 0.59, "empty_surface_states_below_conduction_bottom_eV": 0.92, "mean_tensile_surface_stress_averaged_over_directions_N_per_m": 0.5, "outer_atoms_move_out_from_slab_middle_A": [{"Ba": -0.45}, {"Ba": -0.04}]}, "structure": {"origin_choice": 2, "cell": {"a": 9.956}, "sites": [["Ba", "8a", 0.125, 0.125, 0.125], ["Y", "16d", 0.5, 0.5, 0.5], ["O", "32e", 0.2706, 0.2706, 0.2706]], "relaxed_in": "r²SCAN", "starting_structure": "a calculated one from the Open Quantum Materials Database", "slab": {"atoms": 140, "thickness_A": 24.9, "surface_cell": {"a": 7.04, "b": 14.08, "gamma": 90.0}}}, "ground_state": {"method": "r²SCAN", "program": "dft", "energy_above_hull_meV_per_atom": 31, "magnetic_order": "none"}, "notes_on_the_results": {"notes": ["Relaxing moves Ba atoms by up to 1.1 Å, so the values are of a face that has rearranged, and may no longer end as it was cut.", "The lowest of the face's empty states lies only 1.12 eV under the lower of the two vacuum levels. If it's on that side, it may reach well outside the face.", "The remaining notes are on the crystal's structure and ground state.", "The crystal lies 31 meV per atom above another structure of this formula, one from the Materials Project in space group Pnma."]}, "run_times": {"this_property": ["The learned potential PET-OMat, first guess at the structure, which DFT may not use (14 atoms): 8 s on 4 vCPUs (AMD EPYC).", "The learned potential PET-OMat, screening and relaxations of candidate slabs, 3 runs (at most 128 atoms): from 2.5 min (1 face) to 7.0 min (7 faces) on 16 vCPUs, summing to 12 min.", "r²SCAN relaxation in a fixed cell, 5 runs (cell with vacuum): from 29 s (56 atoms, 6 k-points, 7 steps) to 2.8 min (140 atoms, 6 k-points, 8 steps) on 16 vCPUs (AMD EPYC), summing to 8.0 min.", "r²SCAN single point, 7 runs (cell with vacuum): from 20 s (56 atoms, 6 k-points) to 97 s (140 atoms, 6 k-points) on 16 vCPUs (AMD EPYC), summing to 5.8 min.", "r²SCAN single point, 4 runs: from 21 s (56 atoms, 2 k-points, cell with vacuum) to 39 s (28 atoms, 30 k-points) on 4 vCPUs, summing to 1.9 min.", "r²SCAN single point with band energies, 2 runs (6 k-points, bands at 14 k-points, cell with vacuum): 52 s (84 atoms) and 4.3 min (140 atoms) on 16 vCPUs (AMD EPYC).", "r²SCAN single point with band energies (14 atoms, 3×3×3 k-mesh, bands at 1 k-point): 5 s on 4 vCPUs (Intel Xeon).", "HSE06 single point with band energies (14 atoms, 3×3×3 k-mesh, bands at 1 k-point): 6 s on 16 vCPUs (AMD EPYC).", "HSE06 single point, 2 runs (2 k-points, cell with vacuum): 39 s (56 atoms) and 87 s (84 atoms) on 16 vCPUs (AMD EPYC).", "Together these used 9.0 vCPU-hours.", "These runs were for 3 cuts of its faces together."]}}